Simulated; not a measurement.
{"fragment": "CO", "formula": "CO", "covered_by": "CO*, 4 in the cell, or 3.4 a nm²", "face": "CoSi(100)", "about": "Part of a network of reactions for the thermal atomic layer deposition of CoSi on itself. The slab was cut from the crystal at rev-vdW-DF2's lattice (a = 4.419 Å), and is 7.5 Å thick, with its lowest 50% of atoms held and Co and Si outermost. In rev-vdW-DF2 it had the lowest surface energy, by only 1 to 3%, of 29 endings of 6 low-index faces that aren't polar, each in its smallest cell, at chemical potentials midway between those of the film's equilibria with its two neighbouring solids. In rev-vdW-DF2's tests of this slab with Cl, CO and an adatom, a finer k-mesh than the energies' moved an energy of adsorption by up to 0.008 eV (0.5%), a wider cell (where the site was the same) by 0.005 eV (0.3%), and more held layers by 0.01 eV (0.7%), where the percentages are of those energies' mean size. The clean slab has no moment in rev-vdW-DF2, but r²SCAN+rVV10 has a magnetic state that is 20 meV an atom lower, which isn't used.", "method": "Plane-wave PAW DFT in our DFT code. rev-vdW-DF2 made the structures and vibrations, from starts that learned potentials proposed, and r²SCAN+rVV10, optB88-vdW and RPBE are single points on those structures. optB88-vdW is close kin to rev-vdW-DF2, so their agreement shows little. RPBE has no dispersion, so it binds large fragments too weakly, to the slab and to each other. A star marks what is adsorbed. Energies are electronic, with no zero-point energy unless they say so. PET-MAD ran with D3 dispersion. The slab is Co48Si48, with its lowest 48 atoms held, in a cell of 1.17 nm² by 22.5 Å, with a dipole correction. Its k-mesh is 2×2 shifted for structures and 3×3 for energies, which are extrapolated from a Gaussian smearing of 0.2 eV. Each energy had a search for lower electronic states. rev-vdW-DF2's also tested for a magnet, and the other methods have spin only where it found one. In a bond or a structure the slab's atoms are marked (s) and the layer's (l), and z is from the slab's highest atom under the layer alone. Atoms count as bonded within 1.22 times the sum of their covalent radii plus 0.1 Å, and hollows of different stacking aren't told apart. Wavenumbers are with the slab held still, so by the reduced mass the stretch of a bond to one of its atoms is too low, by up to about half where that atom is much the lighter. The layer is held still too, so the stretch of a heavy atom's bond to one of its light atoms can be several times too low. The layer's copies are spectators, and whatever the equation names is added to them. Every structure has that same count, which stay whole on the slab but are arranged anew, and its energy is taken against the layer alone, as its own search arranged it, which needn't be the lowest way. What is added can squeeze the spectators into the rest of a small cell, which can cost more than on a wide face at this coverage. Only a metal atom that is added, bare or in a complex, may bond to spectators, and not if one of its ligands is their like. Any other bond to one counts as another species, and so as another step. Whether such a layer would form, or last at a process's temperature, isn't tested here.", "the_layer_alone_in_rev-vdW-DF2": {"copies_by_their_bonds": {"C to 1 Co": 4}}, "known_errors": ["Against 9 binding energies of H, O and small molecules on Ru, Rh and Ir, derived from measurements, the mean absolute error was 0.33 eV (29% of the mean size) in rev-vdW-DF2, 0.49 (43%) in r²SCAN+rVV10, 0.33 (29%) in optB88-vdW and 0.29 (25%) in RPBE. In rev-vdW-DF2, all of them were too strong. RPBE's error is mostly that of NH₃ and two alkanes, which it binds too weakly or not at all. In rev-vdW-DF2, 7 differences between them of over 0.2 eV (0.61 on average) were 25% off, and 100% had the right sign. So rev-vdW-DF2 missed our pass mark (0.2 eV and 25%, with differences under 50% off and 85% right in sign). Trends between faces are barely tested. No measured case had a halogen, a precursor or a large ligand, or was on Mo or a compound.", "That check is of clean faces. Among spectators only two values were checked, water's binding among O on Ru and CO's barrier to burning among O on Rh (with 0.44 of a layer, against the measured 0.5), and the mean absolute error was 0.18 eV (20% of the mean size) in rev-vdW-DF2, 0.33 (37%) in r²SCAN+rVV10, 0.18 (21%) in optB88-vdW and 0.27 (30%) in RPBE. These are too few for a pass.", "A lower arrangement may exist. A fragment that is no step's reactant has seldom had such a start.", "Of 161 random states and tops on covered faces, a search twice as long from another seed found one lower by over 0.1 eV for 29 (18%), by 1.12 eV at most, and only a higher one for 25. It found one for 1 of the 2 that had none.", "In 14 random cases with no spin in the narrower cells, VASP's r²SCAN+rVV10 gave the saddles' heights over their two ends within 0.008 eV of this program's on average (1.0% of their mean size), and 0.04 eV at worst."], "search": "The learned potential PET-MAD relaxed 68 starts, and then 32 changes to the lowest. Another learned potential relaxed the lowest again. DFT relaxed 4 of the proposed structures.", "reaction": "CO(g) → CO*", "its_energy_eV": {"covered": {"rev-vdW-DF2": -2.1, "r²SCAN+rVV10": -2.28, "optB88-vdW": -2.07, "RPBE": -1.71, "range": "0.57 eV, 28% of their mean size (0.21 eV without RPBE)", "signs": "agree"}, "clean": {"rev-vdW-DF2": -2.08, "r²SCAN+rVV10": -2.26, "optB88-vdW": -2.04, "RPBE": -1.72}}, "rise_from_the_clean_face_eV": {"rev-vdW-DF2": -0.02, "r²SCAN+rVV10": -0.02, "optB88-vdW": -0.03, "RPBE": 0.0, "range": "0.03 eV, of values near zero (0.01 eV without RPBE)", "signs": "too near zero to tell"}, "in_rev-vdW-DF2": {"bonded": "C to 1 Co", "bonded_on_the_clean_face": "C to 1 Co", "bonds_to_the_slab_Å": {"C1–Co(s)": [1.76]}, "own_bonds_Å": {"C1–O2": 1.15}, "bader_charge_e": -0.21, "bader_charges_e": {"C1": 0.89, "O2": -1.1}, "work_function_eV": {"the_layer_alone": 5.53, "with_it": 5.64}, "wavenumbers_cm-1": "55 61 426 436 444 1996", "to_the_nearest_spectators_Å": ["C1–C(l) 4.41", "C1–C(l) 4.42", "C1–C(l) 4.45"], "structure_Å": "C1 0.00 0.00 1.74; O2 0.09 0.12 2.89; Co(s) -0.14 -0.16 0.00; C(l) 3.09 -3.15 1.75; C(l) -3.15 3.10 1.76; C(l) -3.14 -3.15 1.75"}, "run_times": ["a search for a fragment's layers with the learned potential PET-MAD (132 atoms): 5,881 s on 16 vCPUs (AMD EPYC).", "anneals by molecular dynamics, and relaxations with a learned potential, and not DFT (104 atoms): 109 s on one shared H100.", "relaxations with a learned potential, and not DFT, 2 runs (104 to 106 atoms): 1 s each on one shared H100.", "rev-vdW-DF2 relaxation of a slab in our DFT code, 8 runs (104 to 106 atoms): 90 to 843 s each on 16 vCPUs (AMD EPYC, Intel Xeon).", "rev-vdW-DF2 single point on a slab in our DFT code, with a search for lower electronic states, 4 runs (104 to 106 atoms): 27 to 1,354 s each on 16 vCPUs (AMD EPYC, Intel Xeon).", "a search for a fragment's poses with the learned potential PET-MAD (98 atoms): 271 s on 16 vCPUs (AMD EPYC).", "a search for a fragment's poses among spectators with the learned potential PET-MAD (106 atoms): 376 s on 16 vCPUs (AMD EPYC).", "r²SCAN+rVV10 single point on a slab in our DFT code, with a search for lower electronic states, 2 runs (104 to 106 atoms): 145 to 168 s each on 16 vCPUs (AMD EPYC).", "optB88-vdW single point on a slab in our DFT code, with a search for lower electronic states, 2 runs (104 to 106 atoms): 82 to 94 s each on 16 vCPUs (Intel Xeon).", "RPBE single point on a slab in our DFT code, with a search for lower electronic states, 2 runs (104 to 106 atoms): 46 to 85 s each on 16 vCPUs (AMD EPYC, Intel Xeon).", "rev-vdW-DF2 force constants of an adsorbate by finite differences in our DFT code (106 atoms): 181 s on 16 vCPUs (AMD EPYC)."]}